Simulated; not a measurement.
{"formula": "RbPuBrCl3", "space_group": "C2/m", "property": "magnetic ground state among collinear orders", "method": {"name": "r²SCAN+rVV10", "program": "dft", "known_error": "On compounds of Ce, Yb and the actinides in our tests, it told rightly whether a magnet has a net moment or is an antiferromagnet in 29 of 41, and gave moments to 30 of 43 that have no magnetic order."}, "notes": ["The moments are spins alone, and a site's is that within a sphere whose radius is about 0.4 of its atom's shortest bond.", "The values with spin–orbit coupling rest on a further run, with no atom moved and the spins started along c. All the others leave it out. A small change in an actinide's spin doesn't show that the coupling matters little.", "A partly filled 5f shell has several states in r²SCAN, and a calculation can end in one that is up to 0.1 eV per atom above the lowest, with another gap and another ranking of the magnetic orders.", "The moments on plutonium are the spins alone, without the orbital moment, which opposes the spin and is usually as large or larger. The real moments on plutonium, and their order, may be quite different, or they may vanish. With five 5f electrons plutonium's real moment is about 1 μB at most, and with six it is zero, so a larger spin here doesn't mean a larger real moment.", "r²SCAN puts the filled 5f levels of plutonium too high and the empty ones too low, so the real gap may be much wider than r²SCAN's, as it was by 1.5 to 2 eV in our tests of three dioxides.", "With spin–orbit coupling a gap in r²SCAN+rVV10 is usually too narrow, so it needn't be nearer the real one than the gap without."], "caution": "Some of these results are doubtful; see the notes after them.", "values": {"magnetic_order": "ferromagnetic", "kind_of_order_is_decided_in_this_method": false, "net_moment_μB_per_formula_unit": 5.0, "magnetisation_T": 0.32, "site_moments_μB": {"Pu": 4.69}, "with_spin_orbit": {"sizes_of_spin_moments_μB": {"Pu": 4.53}, "net_spin_moment_μB_per_formula_unit": 4.85}, "without_it_on_the_same_k_points": {"sizes_of_spin_moments_μB": {"Pu": 4.69}, "net_spin_moment_μB_per_formula_unit": 5.0}, "list_of_orders": [{"order": "spins opposed in none of the Pu–Pu pairs at 4.48 Å, none at 4.53 Å and all at 6.55 Å", "energy_meV_per_magnetic_atom": -0.5}, {"order": "parallel spins", "energy_meV_per_magnetic_atom": 0}, {"order": "spins opposed in none of the Pu–Pu pairs at 4.48 Å, half at 4.53 Å and none at 6.55 Å", "energy_meV_per_magnetic_atom": 0.1}, {"order": "spins opposed in none of the Pu–Pu pairs at 4.48 Å, all at 4.53 Å and none at 6.55 Å", "energy_meV_per_magnetic_atom": 0.2}, {"order": "spins opposed in all of the Pu–Pu pairs at 4.48 Å, none at 4.53 Å and all at 6.55 Å", "energy_meV_per_magnetic_atom": 3.1}]}, "structure": {"cell": {"a": 13.689, "b": 7.302, "c": 9.499, "beta": 129.24}, "sites": [["Rb", "4i", 0.1036, 0, 0.3999], ["Pu", "4i", 0.3709, 0, 0.0691], ["Br", "4g", 0, 0.2395, 0], ["Cl", "4i", 0.3989, 0, 0.6043], ["Cl", "8j", 0.1716, 0.226, 0.7758]], "relaxed_in": "r²SCAN+rVV10", "starting_structure": "a calculated one from the Alexandria database"}, "ground_state": {"method": "r²SCAN+rVV10", "program": "dft", "energy_above_hull_meV_per_atom": 44}, "notes_on_the_results": {"notes": ["By their coarse meshes of k-points, the list's energies can be several meV off.", "The magnetic order is undecided, since the lowest states are too close to rank with confidence. One of them has opposed spins and no net moment, and the values are for another.", "This is the lowest state found from 13 collinear starts. The list's distances and energies, per Pu, are from rougher runs with fewer k-points, on the structure relaxed from parallel spins. With the full k-points, and relaxed only where that promised a gain, the best other state lies 0.1 meV per Pu higher. In the rougher runs, an opposed order at +3.4 meV per Pu has a gap in r²SCAN+rVV10 that is 0.11 eV wider than parallel spins'. The list leaves out further states, from +0.3 up."]}}